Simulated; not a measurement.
{"formula": "Mn6RuIr", "space_group": "P4/m", "property": "orbital make-up of the electronic states", "method": {"name": "r²SCAN, with Löwdin's projections of the states", "program": "our DFT code", "known_error": "In our tests on 61 crystals, our DFT code and VASP agreed within 0.05 eV on a centre and 1 point on a share nine times in ten, but another choice of orbitals often changes a share by 10 to 60% of itself, and typically moves a centre by 0.1 eV, or by 0.3 for an early metal's d and 0.7 for a metal's p."}, "notes": ["Our DFT code projects the states on free atoms' orbitals, made orthogonal by Löwdin's method, and our own script averages over energy, so counts and shares are approximate.", "A shell's centre is the mean energy of the middle 80% of its filled states, over all its element's atoms, and its marks are the means around their 10% and 90% points. Its count includes its share of the bonds, so a formally empty shell has one too.", "Energies are from the Fermi level, and states are counted down to −12 eV. A shell may have gaps between its marks, so its centre is a mean and needn't be a level. Weight in a distant band can pull a mark far out, and the centre too.", "Densities of states are of both spins, and are converged to about 5%, except beside narrow peaks and in dips. Those at the Fermi level are averaged over about 0.1 eV, so beside a steep edge they take in its tail.", "The rest of the states lies in shells that aren't named, such as most elements' outer s, or in no orbital, as between the atoms. Most metals' empty p shells aren't projected on, so their neighbours' counts and shares take in part of that weight.", "These states are calculated without spin–orbit coupling, which would split Ir 5d.", "The remaining notes are on the crystal's structure and ground state.", "A non-collinear magnetic order, of which none was calculated, may be lower.", "r²SCAN can give a metal moments that are too large, or that the real one lacks, and can choose the wrong order.", "r²SCAN's large moments on Mn made several metals' volumes over 5% too large in our tests."], "caution": "The crystal's structure or ground state is in some doubt; see the notes after the results.", "structure": {"cell": {"a": 5.333, "c": 3.888}, "sites": [["Mn", "2e", 0, 0.5, 0], ["Mn", "4k", 0.2318, 0.2676, 0.5], ["Ru", "1a", 0, 0, 0], ["Ir", "1c", 0.5, 0.5, 0]], "relaxed_in": "r²SCAN", "starting_structure": "a calculated one from the Alexandria database"}, "values": {"filled_shells": {"Mn 3d": {"electrons_per_atom": 5.6, "centre_eV": -3.29, "lower_mark_eV": -4.9, "upper_mark_eV": -1.3}, "Ru 4d": {"electrons_per_atom": 7.7, "centre_eV": -2.38, "lower_mark_eV": -4.7, "upper_mark_eV": -0.8}, "Ir 5d": {"electrons_per_atom": 8.2, "centre_eV": -3.21, "lower_mark_eV": -5.2, "upper_mark_eV": -1.3}}, "states_at_the_fermi_level_per_eV_per_atom": 0.6, "mean_states_per_eV_per_atom_in_ranges_from_the_fermi_level": {"−1.5 to 0 eV": 0.71, "−0.3 to 0 eV": 0.54, "0 to 0.3 eV": 0.6, "0 to 1.5 eV": 0.87}, "shares_at_the_fermi_level_percent": {"Mn 3d": 62, "Ru 4d": 10, "Ir 5d": 6, "the rest": 21}, "states_at_the_fermi_level_per_eV_per_atom_of_its_element": {"Mn 3d": 0.49, "Ru 4d": 0.5, "Ir 5d": 0.29}}, "ground_state": {"method": "r²SCAN", "program": "our DFT code", "energy_above_hull_meV_per_atom": 5, "magnetic_order": "antiferromagnetic", "kind_of_order_is_decided_in_this_method": false}, "notes_on_the_results": {"notes": ["Within 1.5 eV of the Fermi level the density of states, per eV and atom and averaged over about 0.1 eV, is highest (1.37) at the lower end of that range. Within 1.5 eV of the Fermi level it is lowest (0.50) at −0.35 eV.", "The remaining notes are on the crystal's structure and ground state.", "The crystal's relaxation began in space group P4/mmm with 8 atoms in the primitive cell, and didn't keep that symmetry.", "The magnetic order is undecided, since the lowest states are too close to rank with confidence."]}, "run_times": {"this_property": ["Our DFT code, r²SCAN single point with density of states (8 atoms, 441 k-points, 2,873-point k-mesh for the density of states, spin-polarised): 70 s on 16 vCPUs (AMD EPYC)."]}}